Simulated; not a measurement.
{"formula": "FrAm2Ta3O10", "space_group": "P4/mmm", "property": "relaxed structure and formation energy", "method": {"name": "r²SCAN", "program": "dft", "known_error": "On compounds of Pa to Cm in our tests, with or without rVV10, it missed over 50 measured formation enthalpies by 0.07 to 0.08 eV per atom and 147 volumes by 2.2% on average."}, "notes": ["DFT took every step of the relaxation. No distortion of lower symmetry was looked for, except any that an order of spins or orbitals brings, so the crystal may be unstable against one.", "The values with spin–orbit coupling rest on a further run, with no atom moved and the spins started along c. All the others leave it out. With Pa to Cm we haven't tested the coupling's effect on the formation energy against measurement, and it can differ much between functionals and between programs.", "The hull is built from a list of measured and predicted phases of these elements, in the same method. Most of those were relaxed by a learned potential and then loosely by DFT, which in a few left the potential's cell as it was.", "The density takes Am's mass number as 243.", "A label such as Ta1 counts that element's sites, in the structure's order.", "Our list of phases has no other structure of this formula, so none was compared.", "Nearly all the compounds of Am and Fr from which the hull is built are copies of like elements' compounds, so a missing competing phase is likelier than usual.", "A partly filled 5f shell has several states in r²SCAN, and a calculation can end in one that is up to 0.1 eV per atom above the lowest, with another gap and another ranking of the magnetic orders. In our tests against measurement, r²SCAN bound trivalent americium too weakly, by about 0.8 eV for each Am atom, and tetravalent by 0.4. So it can make americium divalent where it really isn't.", "The moments on americium are the spins alone, without the orbital moment. In trivalent americium, the usual kind, the orbital moment cancels the spin, so americium may really have no moment.", "Francium and americium have no stable isotopes, so this crystal is radioactive.", "Without a U, r²SCAN can turn an insulating oxide or halide with moments into a metal.", "r²SCAN can give a metal moments that are too large, or that the real one lacks, and can choose the wrong order."], "structure": {"cell": {"a": 3.953, "c": 15.511}, "sites": [["Fr", "1a", 0, 0, 0], ["Am", "2g", 0, 0, 0.3572], ["Ta", "1d", 0.5, 0.5, 0.5], ["Ta", "2h", 0.5, 0.5, 0.223], ["O", "2e", 0, 0.5, 0.5], ["O", "2h", 0.5, 0.5, 0.1087], ["O", "2h", 0.5, 0.5, 0.3728], ["O", "4i", 0, 0.5, 0.249]], "relaxed_in": "r²SCAN", "before_relaxation": {"source": "a guess, made by putting other elements into another crystal's structure, with its cell estimated from like compounds, by learned potentials and a fit to DFT's volumes", "space_group": "P4/mmm", "cell": {"a": 3.946, "c": 15.566}, "sites": [["Fr", "1a", 0, 0, 0], ["Am", "2g", 0, 0, 0.3568], ["Ta", "1d", 0.5, 0.5, 0.5], ["Ta", "2h", 0.5, 0.5, 0.2213], ["O", "2e", 0, 0.5, 0.5], ["O", "2h", 0.5, 0.5, 0.1065], ["O", "2h", 0.5, 0.5, 0.3729], ["O", "4i", 0, 0.5, 0.2485]]}}, "values": {"formation_energy_eV_per_atom": -3.076, "energy_above_hull_meV_per_atom": 0, "band_gap_eV": 0.0, "states_at_fermi_level_per_eV_per_atom": null, "unenhanced_sommerfeld_coefficient_mJ_per_K2_per_mol_of_atoms": null, "density_g_per_cm3": 9.67, "volume_Å3_per_atom": 15.15, "magnetic_order": "antiferromagnetic", "kind_of_order_is_decided_in_this_method": true, "net_moment_μB_per_formula_unit": 0.0, "formation_energy_with_spin_orbit_eV_per_atom": -3.058, "band_gap_with_spin_orbit_eV": 0.0, "states_at_fermi_level_with_spin_orbit_per_eV_per_atom": null, "dimensions_of_bonding": 3, "is_polar": false, "nearest_neighbours_Å": {"Ta–O": 1.77, "Am–O": 2.59, "Fr–O": 3.26}, "neighbours": {"Fr": "8 O at 3.26 Å [FrO₈ cube]", "Am": "12 O (4 at 2.59, 4 at 2.81 and 4 at 2.97 Å) [AmO₁₂ cuboctahedron]", "Ta1": "6 O (2 at 1.97 and 4 at 1.98 Å) [TaO₆ octahedron]", "Ta2": "6 O (1 at 1.77, 4 at 2.02 and 1 at 2.32 Å) [TaO₆ octahedron, uneven bonds, angles 78 to 102°]", "O1": "2 Ta at 1.98 Å (180° apart) and 4 Am at 2.97 Å", "O2": "1 Ta at 1.77 Å and 4 Fr at 3.26 Å", "O3": "2 Ta at 1.97 and 2.32 Å (180° apart) and 4 Am at 2.81 Å", "O4": "2 Ta at 2.02 Å (157° apart) and 2 Am at 2.59 Å"}, "shortest_distances_of_other_pairs_Å": {"Am–Ta": 3.48, "Fr–Fr": 3.95, "Am–Am": 3.95, "Ta–Ta": 3.95}, "lowest_mixture_of_other_formulas": [{"formula": "Am2Ta2O7", "space_group": "Cmcm", "share_of_atoms": 0.688, "formation_energy_eV_per_atom": -3.175, "structure_is_by_analogy": true}, {"formula": "Fr8Ta6O19", "space_group": "I4/m", "share_of_atoms": 0.188, "formation_energy_eV_per_atom": -2.728, "structure_is_by_analogy": true}, {"formula": "Fr3Ta5O14", "space_group": "Pbam", "share_of_atoms": 0.125, "formation_energy_eV_per_atom": -2.963, "structure_is_by_analogy": true}], "energy_above_that_mixture_meV_per_atom": -12}, "notes_on_the_results": {"notes": ["Through its 12 O, Am shares faces with 5 Am and 8 Ta, and corners with 8 Am. Through its 6 O, Ta1 shares faces with 8 Am, and corners with 6 Ta (Ta–O–Ta 180°). Through its 6 O, Ta2 shares faces with 4 Am, and corners with 5 Ta (Ta–O–Ta 157 to 180°). That count leaves out Fr.", "The formation energy is relative to bcc Fr (a calculated form, as the solid has never been made), distorted double hcp Am (antiferromagnetic in r²SCAN, unlike the real metal), bcc Ta and O₂ molecules.", "The relaxed crystal is itself among the listed phases, one built by analogy with a form of CsSr₂Ta₃O₁₀.", "Any gap is under 0.05 eV, as the valence and conduction bands touch or nearly do. r²SCAN puts the filled 5f levels of americium too high and the empty ones too low, which can close a gap.", "No value is given for the states at the Fermi level or the Sommerfeld coefficient, since the states vary too steeply with energy there for an average to describe them."]}, "run_times": {"relaxation_and_ground_state": ["r²SCAN single point, 13 runs (spin-polarised): from 45 s (16 atoms, 32 k-points) to 3.4 min (16 atoms, 72 k-points, light settings) on 4 vCPUs (Intel Xeon), summing to 24 min.", "r²SCAN single point, 12 runs (spin-polarised): from 26 s to 1.8 min (both of those: 32 atoms, 72 k-points, light settings) on 16 vCPUs, summing to 13 min.", "r²SCAN relaxation, 4 runs (spin-polarised): from 2.8 min (16 atoms, 196 k-points, 7 steps) to 6.7 min (32 atoms, 100 k-points, 10 steps) on 16 vCPUs (Intel Xeon), summing to 20 min.", "r²SCAN single point with band energies (32 atoms, 196 k-points, bands at 69 k-points, spin-polarised): 2.5 min on 16 vCPUs (Intel Xeon).", "r²SCAN single point with density of states (32 atoms, 36 k-points, 288-point k-mesh for the density of states, spin-polarised): 52 s on 16 vCPUs (Intel Xeon).", "r²SCAN+SOC single point with density of states (32 atoms, 36 k-points, 288-point k-mesh for the density of states): 22 min on 16 vCPUs (Intel Xeon).", "Together these used 17 vCPU-hours."]}}